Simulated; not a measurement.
{"material": "amorphous TiO₂", "defect": "interstitial Au", "method": "These results are calculated by density functional theory, in the hybrid HSE06 unless a key names another functional. The film is modelled by 6 periodic cells, with no surface, which were chosen from 8 for a low energy and a wide gap. First the learned potential PET-MAD-S 1.6 quenched them from the melt at about 50 K/ps, with springs to keep hot anions from pairing. r²SCAN then aged each by keeping whichever of over 100 local disturbances lowered it, and r²SCAN+rVV10 relaxed it to zero stress. Plain r²SCAN then relaxed its atoms once more. Each site is a random hollow of a cell. The film only relaxes about the defect, and isn't melted or annealed with it, so an impurity that was there during growth may be bonded otherwise. The search can move the defect by a bond or more, and to another place at each charge. Our plane-wave PAW DFT code relaxed each charge at fixed volume and spin, first in r²SCAN (500 eV) from distorted starts and from the neighbouring charges' structures, and then in HSE06 (450 eV) from the best of those, at Γ. Spin–orbit coupling and zero-point motion are left out. Charged cells have Kumagai and Oba's correction, and vertical levels that of Gake et al., both in our own code, with the film's dielectric constants from perturbation theory in r²SCAN, at Γ in one to three of its cells.", "known_error": "In our tests, mostly on vacancies, H and main-group guests in oxides and nitrides, a site's thermodynamic level in HSE06 moved by 0.05 eV in VASP at the same structures (root mean square), by 0.2 in a cell four times as large, and by 0.2 with 60% more starts, which moved a mean of six sites by 0.1. Most hardly moved, and a few by 1 eV or more. Those starts moved HSE06's vertical levels by 0.4 eV, and formation energies in both HSE06 and r²SCAN by 0.2, apart from two sites in Si₃N₄. Where we compared them, HSE06's gaps of such cells lay from about 1.5 eV under measured ones (SiO₂ and AlN) to about 1 over (Nb₂O₅), so whether a level near an edge is in a real film's gap isn't settled.", "check_against_measurements": "In HSE06, eleven vertical levels in amorphous oxides were 0.9 eV from measured absorption, photoemission and detrapping energies (root mean square), which misses our bar of 0.6, though an absorption also has the attraction that these leave out. The error in a change was 1.2 eV, against 2.1 for predicting none. HSE06's thermodynamic levels in two silicate glasses failed against redox potentials in melts: under 80% of pairs were in order, and changes were worse than predicting none. A melt compensates each charge and these cells don't, and the errors follow the defect's charge, by about 1 eV for each unit.", "definitions": "A level is the Fermi level at which two relaxed charges are equal in energy, whatever barrier lies between them. A vertical level keeps the atoms of its first charge, and has no attraction between electron and hole. Each method's edges are its own highest filled and lowest empty levels of the same cell with nothing added. They can be tail states, and they and the film's own traps can lie on the miscoordinated atoms that a fast quench leaves. U is the level at which a charge gains an electron less that at which it loses one. It is given only at sites where every carrier is on or beside the defect, and the spin on the Au changes in both steps with no bond between anions made or broken, so its mean needn't be the difference of the mean levels. A carrier counts as spread if under about half of it lies in a sphere of 15 atoms' volume. So small a cell can't hold a shallow, hydrogen-like state. A state with no unpaired electron is spin-restricted. Each method has its own state of each charge, which is the lowest that it found, except that one with a spread carrier has to be 0.7 eV lower to count, and one with a carrier trapped elsewhere 0.5 eV. Charges that weren't tried can be lower, as the film itself can trap further carriers. A bond is any contact within 0.45 Å of the covalent radii's sum that no third atom bridges at over 80°. Formation energies have the Fermi level at the method's own valence edge, and exchange atoms with fcc Au. They leave out what the glass itself gained, where undoing the defect shows a gain. If the Au held all the change, its formal valence would be the charge.", "charges_tried": ["+3", "+2", "+1", "0", "−1"], "sites": 6, "levels": [{"charges": "+3/+2", "above_valence_edge_in_hse06_ev": {"mean": 2.07, "standard_deviation": 0.26, "sites": 6}, "below_conduction_edge_in_hse06_ev": {"mean": 2.17, "standard_deviation": 0.26, "sites": 6}, "above_valence_edge_by_site_in_hse06_ev": [1.74, 2.14, 2.19, 2.33, 2.28, 1.74], "above_valence_edge_in_r2scan_ev": {"mean": 1.38, "standard_deviation": 0.26, "sites": 6}}, {"charges": "+2/+1", "above_valence_edge_in_hse06_ev": {"mean": 1.75, "standard_deviation": 0.41, "sites": 6}, "below_conduction_edge_in_hse06_ev": {"mean": 2.49, "standard_deviation": 0.39, "sites": 6}, "above_valence_edge_by_site_in_hse06_ev": [1.34, 2.19, 2.28, 1.62, 1.75, 1.34], "above_valence_edge_in_r2scan_ev": {"mean": 1.04, "standard_deviation": 0.4, "sites": 6}}, {"charges": "+1/0", "above_valence_edge_in_hse06_ev": {"mean": 3.56, "standard_deviation": 0.09, "sites": 6}, "below_conduction_edge_in_hse06_ev": {"mean": 0.68, "standard_deviation": 0.1, "sites": 6}, "above_valence_edge_by_site_in_hse06_ev": [3.56, 3.55, 3.6, 3.42, 3.56, 3.68], "above_valence_edge_where_all_carriers_are_on_or_beside_the_defect_in_hse06_ev": {"mean": 3.68, "sites": 1}, "above_valence_edge_in_r2scan_ev": {"mean": 2.83, "standard_deviation": 0.04, "sites": 6}, "notes_on_hse06": ["At 5 of the 6 sites a carrier lies mainly on the film's atoms beyond the defect's first neighbours at charge 0, in a trap that the film has anyway or that the defect made."]}, {"charges": "0/−1", "above_valence_edge_in_hse06_ev": {"mean": 3.54, "standard_deviation": 0.22, "sites": 6}, "below_conduction_edge_in_hse06_ev": {"mean": 0.71, "standard_deviation": 0.2, "sites": 6}, "above_valence_edge_by_site_in_hse06_ev": [3.61, 3.72, 3.42, 3.64, 3.68, 3.15], "above_valence_edge_where_all_carriers_are_on_or_beside_the_defect_in_hse06_ev": {"mean": 3.15, "sites": 1}, "above_valence_edge_in_r2scan_ev": {"mean": 2.78, "standard_deviation": 0.3, "sites": 6}, "notes_on_hse06": ["At 4 of the 6 sites a carrier lies mainly on the film's atoms beyond the defect's first neighbours at charge 0 and −1, in a trap that the film has anyway or that the defect made.", "At 1 of the 6 sites a carrier lies mainly on the film's atoms beyond the defect's first neighbours at charge 0, in a trap that the film has anyway or that the defect made."]}, {"charges": "+3/+1", "above_valence_edge_in_hse06_ev": {"mean": 1.91, "standard_deviation": 0.3, "sites": 6}, "below_conduction_edge_in_hse06_ev": {"mean": 2.33, "standard_deviation": 0.29, "sites": 6}, "above_valence_edge_by_site_in_hse06_ev": [1.54, 2.16, 2.24, 1.98, 2.01, 1.54], "above_valence_edge_in_r2scan_ev": {"mean": 1.21, "standard_deviation": 0.3, "sites": 6}}, {"charges": "+1/−1", "above_valence_edge_in_hse06_ev": {"mean": 3.55, "standard_deviation": 0.08, "sites": 6}, "below_conduction_edge_in_hse06_ev": {"mean": 0.69, "standard_deviation": 0.07, "sites": 6}, "above_valence_edge_by_site_in_hse06_ev": [3.58, 3.64, 3.51, 3.53, 3.62, 3.41], "above_valence_edge_where_all_carriers_are_on_or_beside_the_defect_in_hse06_ev": {"mean": 3.46, "standard_deviation": 0.07, "sites": 2}, "above_valence_edge_in_r2scan_ev": {"mean": 2.8, "standard_deviation": 0.17, "sites": 6}, "notes_on_hse06": ["At 4 of the 6 sites a carrier lies mainly on the film's atoms beyond the defect's first neighbours at charge −1, in a trap that the film has anyway or that the defect made."]}], "vertical_levels": [{"from_charge": "+3", "to_charge": "+2", "above_valence_edge_in_hse06_ev": {"mean": 3.5, "standard_deviation": 0.37, "sites": 6}, "below_conduction_edge_in_hse06_ev": {"mean": 0.74, "standard_deviation": 0.37, "sites": 6}, "above_valence_edge_by_site_in_hse06_ev": [3.23, 3.41, 3.37, 4.13, 3.73, 3.15]}, {"from_charge": "+2", "to_charge": "+3", "above_valence_edge_in_hse06_ev": {"mean": 0.65, "standard_deviation": 0.27, "sites": 6}, "below_conduction_edge_in_hse06_ev": {"mean": 3.59, "standard_deviation": 0.25, "sites": 6}, "above_valence_edge_by_site_in_hse06_ev": [0.29, 0.81, 0.92, 0.81, 0.71, 0.34]}, {"from_charge": "+2", "to_charge": "+1", "above_valence_edge_in_hse06_ev": {"mean": 3.18, "standard_deviation": 0.21, "sites": 6}, "below_conduction_edge_in_hse06_ev": {"mean": 1.06, "standard_deviation": 0.2, "sites": 6}, "above_valence_edge_by_site_in_hse06_ev": [2.89, 3.29, 3.4, 3.26, 3.31, 2.96]}, {"from_charge": "+1", "to_charge": "+2", "above_valence_edge_in_hse06_ev": {"mean": 0.47, "standard_deviation": 0.19, "sites": 6}, "below_conduction_edge_in_hse06_ev": {"mean": 3.77, "standard_deviation": 0.18, "sites": 6}, "above_valence_edge_by_site_in_hse06_ev": [0.27, 0.6, 0.68, 0.63, 0.4, 0.23]}, {"from_charge": "0", "to_charge": "+1", "above_valence_edge_in_hse06_ev": {"mean": 2.5, "sites": 1}, "below_conduction_edge_in_hse06_ev": {"mean": 1.69, "sites": 1}, "above_valence_edge_by_site_in_hse06_ev": [null, null, null, null, null, 2.5], "notes_on_hse06": ["At 5 of the 6 sites there is no value, as a carrier lay away from the defect, the orbital nearest the gap wasn't the defect's, the changed state wasn't found on it, or a calculation failed. The mean leaves such sites out."]}, {"from_charge": "0", "to_charge": "−1", "above_valence_edge_in_hse06_ev": {"mean": 4.07, "sites": 1}, "below_conduction_edge_in_hse06_ev": {"mean": 0.11, "sites": 1}, "above_valence_edge_by_site_in_hse06_ev": [null, null, null, null, null, 4.07], "notes_on_hse06": ["At 5 of the 6 sites there is no value, as a carrier lay away from the defect, the orbital nearest the gap wasn't the defect's, the changed state wasn't found on it, or a calculation failed. The mean leaves such sites out."]}, {"from_charge": "−1", "to_charge": "0", "above_valence_edge_in_hse06_ev": {"mean": 2.09, "standard_deviation": 0.13, "sites": 2}, "below_conduction_edge_in_hse06_ev": {"mean": 2.14, "standard_deviation": 0.19, "sites": 2}, "above_valence_edge_by_site_in_hse06_ev": [null, null, 2.0, null, null, 2.18], "notes_on_hse06": ["At 4 of the 6 sites there is no value, as a carrier lay away from the defect, the orbital nearest the gap wasn't the defect's, the changed state wasn't found on it, or a calculation failed. The mean leaves such sites out."]}], "u_by_charge_in_hse06_ev": {"+2": {"mean": -0.32, "standard_deviation": 0.32, "sites": 6}, "+1": {"mean": 2.34, "sites": 1}, "0": {"mean": -0.53, "sites": 1}}, "states_in_hse06": [{"charge": "+3", "sites_by_where_its_carriers_lie": {"on or beside the defect": 6}, "sites_where_it_is_the_lowest_of_the_charges_tried_somewhere_in_the_gap": 6, "sites_by_unpaired_electrons": {"0": 6}, "bonds_of_the_added_Au": {"O": {"mean_number": 4.0, "mean_length_angstrom": 2.0}}, "formation_energy_in_r2scan_ev": {"mean": -2.48, "standard_deviation": 0.69, "sites": 6}}, {"charge": "+2", "sites_by_where_its_carriers_lie": {"on or beside the defect": 6}, "sites_where_it_is_the_lowest_of_the_charges_tried_somewhere_in_the_gap": 2, "sites_by_unpaired_electrons": {"1": 6}, "sites_by_element_with_most_spin": {"Au": 6}, "spin_on_the_added_Au_where_the_state_has_unpaired_electrons": {"mean": 0.52, "standard_deviation": 0.05, "sites": 6}, "bonds_of_the_added_Au": {"O": {"mean_number": 3.8, "mean_length_angstrom": 2.14}}, "formation_energy_in_r2scan_ev": {"mean": -1.1, "standard_deviation": 0.59, "sites": 6}}, {"charge": "+1", "sites_by_where_its_carriers_lie": {"on or beside the defect": 6}, "sites_where_it_is_the_lowest_of_the_charges_tried_somewhere_in_the_gap": 6, "sites_by_unpaired_electrons": {"0": 6}, "bonds_of_the_added_Au": {"O": {"mean_number": 2.5, "mean_length_angstrom": 2.13}}, "formation_energy_in_r2scan_ev": {"mean": -0.06, "standard_deviation": 0.62, "sites": 6}}, {"charge": "0", "sites_by_where_its_carriers_lie": {"some trapped elsewhere in the film": 5, "on or beside the defect": 1}, "sites_where_it_is_the_lowest_of_the_charges_tried_somewhere_in_the_gap": 4, "sites_by_unpaired_electrons": {"1": 6}, "sites_by_element_with_most_spin": {"Ti": 5, "Au": 1}, "the_guests_spin_and_bonds_are_of": "the 1 of these sites with no carrier elsewhere", "spin_on_the_added_Au_where_the_state_has_unpaired_electrons": {"mean": 0.28, "sites": 1}, "bonds_of_the_added_Au": {"O": {"mean_number": 2.0, "mean_length_angstrom": 2.32}, "Ti": {"mean_number": 2.0, "mean_length_angstrom": 2.72}}, "formation_energy_in_r2scan_ev": {"mean": 2.77, "standard_deviation": 0.63, "sites": 6}}, {"charge": "−1", "sites_by_where_its_carriers_lie": {"some trapped elsewhere in the film": 4, "on or beside the defect": 2}, "sites_where_it_is_the_lowest_of_the_charges_tried_somewhere_in_the_gap": 6, "sites_by_unpaired_electrons": {"2": 4, "0": 2}, "sites_by_element_with_most_spin": {"Ti": 4}, "the_guests_spin_and_bonds_are_of": "the 2 of these sites with no carrier elsewhere", "bonds_of_the_added_Au": {"Ti": {"mean_number": 3.0, "mean_length_angstrom": 2.65}, "O": {"mean_number": 1.5, "mean_length_angstrom": 2.38}}, "formation_energy_in_r2scan_ev": {"mean": 5.55, "standard_deviation": 0.54, "sites": 6}}], "film": {"cells": 6, "atoms_in_a_cell": {"O": 72, "Ti": 36}, "atoms_of_all_its_cells_by_number_of_bonds_in_r2scan": {"O": {"2": 92, "3": 292, "4": 48}, "Ti": {"4": 3, "5": 57, "6": 137, "7": 19}}, "density_in_r2scan_rvv10_g_per_cm3": 3.85, "static_dielectric_constant_in_r2scan": 33.0, "electronic_dielectric_constant_in_r2scan": 5.6, "gap_in_hse06_ev": 4.24, "gap_in_r2scan_ev": 2.98, "cells_found_to_trap_one_hole_stably_with_nothing_added_in_hse06": "6 of 6", "level_of_that_hole_above_valence_edge_in_hse06_ev": {"mean": 1.12, "standard_deviation": 0.08, "sites": 6}, "cells_found_to_trap_one_electron_stably_with_nothing_added_in_hse06": "6 of 6", "level_of_that_electron_above_valence_edge_in_hse06_ev": {"mean": 3.54, "standard_deviation": 0.08, "sites": 6}}, "run_times": ["a batch of r²SCAN relaxations in our DFT code, 159 runs (108 to 109 atoms): 12 to 768 s each on 16 vCPUs (AMD EPYC, Intel Xeon).", "a batch of HSE06 relaxations in our DFT code, 52 runs (108 to 109 atoms): 41 to 1,192 s each on 16 vCPUs (AMD EPYC, Intel Xeon).", "a batch of HSE06 single points in our DFT code, 6 runs (109 atoms): 260 to 537 s each on 16 vCPUs (AMD EPYC)."]}